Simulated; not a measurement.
{"formula": "Mg2TaN3", "space_group": "C2/m", "property": "point defect", "of": {"defect": "interstitial Mg"}, "method": {"name": "r²SCAN supercell at one k-point, searched from several starting structures in PBEsol, corrected for its size, and set against HSE06's band edges", "program": "VASP 6.6.1, with our DFT code for the band edges and the permittivity, and pydefect 0.10.1 for the correction", "known_error": "This sort of defect wasn't checked systematically, but donors' levels deeper than 0.1 eV were 0.4 eV from measured ones on average, and anion vacancies' 0.6 eV; formation energies were 0.5 eV off for Schottky and Frenkel pairs, nearly all in halides, and a like calculation of neutral oxygen vacancies was 0.8 eV off."}, "notes": ["Charges from +2 to 0 were calculated, in a supercell of 96 atoms whose images lie 10.7 Å apart. There, at one mean-value k-point, away from Γ, VASP relaxed six defect structures with PBEsol, and then, with r²SCAN, the best at each charge that the defect held. A relaxation stops, often at its first step in the second functional, once it is predicted to gain under 4 meV more in the first or 8 meV in the second, and that gain is counted. One that runs out of steps may have up to 50 meV left. The size correction (after Kumagai and Oba) uses a static permittivity of 22 to 81 by axis.", "N₂ is taken as no richer than at 1000 K and 1 bar, and all else is at 0 K.", "Only its likeliest places were calculated, so a lower one may have been missed. Only the nearest neighbours are listed, so longer bonds may be left out.", "The remaining notes are on the crystal's structure and ground state.", "The gap in r²SCAN is typically 20 to 30% too narrow, by our tests."], "caution": "Some of these results are doubtful; see the notes after them.", "structure": {"cell": {"a": 5.35, "b": 9.251, "c": 5.351, "beta": 109.64}, "sites": [["Mg", "2a", 0, 0, 0], ["Mg", "2d", 0, 0.5, 0.5], ["Mg", "4g", 0, 0.3372, 0], ["Ta", "4h", 0, 0.168, 0.5], ["N", "4i", 0.2308, 0, 0.7377], ["N", "8j", 0.2479, 0.1743, 0.2672]], "relaxed_in": "r²SCAN", "starting_structure": "a guess, made by putting other elements into another crystal's structure, and relaxing or resizing it with learned potentials"}, "values": {"host_band_gap_eV": 2.13, "stable_charges": [2, 1, 0], "further_charges_may_be_stable": true, "transition_levels": [{"charges": "+2/+1", "above_valence_band_eV": 2.12, "below_conduction_band_eV": 0.01, "kind": "shallow donor"}, {"charges": "+1/0", "above_valence_band_eV": 2.13, "below_conduction_band_eV": 0.0, "kind": "shallow donor"}], "formation_energy_with_fermi_level_at_valence_band_top_eV": {"+2": 0.85, "+1": 2.97, "0": 5.1}, "formation_energy_with_fermi_level_in_mid_gap_eV": 2.98, "growth_for_these_energies": {"favours_the_defect": "most", "chemical_potentials_from_elements_at_0_K_eV": {"Mg": 0.0}, "in_equilibrium_with": ["elemental Mg"]}, "opposite_growth": {"chemical_potentials_from_elements_at_0_K_eV": {"Mg": -1.45}, "in_equilibrium_with": ["N₂ gas at 1000 K and 1 bar", "solid MgTa₂N₃ from the Materials Project"], "adds_to_formation_energy_eV": 1.45}}, "ground_state": {"method": "r²SCAN", "program": "our DFT code", "energy_above_hull_meV_per_atom": 0, "magnetic_order": "none"}, "notes_on_the_results": {"notes": ["Aligned by the mean electrostatic potential, HSE06's valence-band top lies 0.52 eV below r²SCAN's, and its conduction-band bottom 0.08 eV above r²SCAN's, whose gap is 1.54 eV with the supercell's settings. These values leave out spin–orbit coupling, which narrows the ground state's gap by 0.03 eV. Unless it is said below, a deep level stays put while those edges move, so its depth changes by that edge's shift.", "The level (+2/+1) is shallow: no deeper state of its electron was found by a search that began in PBEsol, and a hydrogen-like model with a calculated band mass of 0.42 free-electron masses binds it by under 0.01 eV. The level (+1/0) is shallow: no deeper state of its electron was found by a search that began in PBEsol, and a hydrogen-like model with a calculated band mass of 0.42 free-electron masses binds it by under 0.01 eV.", "At a charge of +2, it has 4 N at 1.95 to 1.98 Å and 4 Mg at 2.33 Å.", "No run was made at a negative charge, since the search stops where PBEsol shows no level of the defect's own for more electrons, so such a state isn't ruled out."]}, "run_times": {"this_property": ["Our DFT code, r²SCAN single point (12 atoms, 84 k-points): 6 s on 4 vCPUs (AMD EPYC).", "Our DFT code, HSE06 single point with band energies (12 atoms, 84 k-points, bands at 2 k-points): 51 s on 16 vCPUs (AMD EPYC).", "Our DFT code, r²SCAN single point with band energies (12 atoms, 180 k-points, bands at 4 k-points): 6 s on 4 vCPUs (AMD EPYC).", "Our DFT code, r²SCAN DFPT Γ-point phonons, permittivity and Born charges with their ground state (12 atoms, 5×5×5 k-mesh, further k-points of its own for the field's response): 26 s on 16 vCPUs (AMD EPYC).", "pydefect, finite-size charge corrections, 5 runs: 2 to 4 s each on 4 vCPUs (AMD EPYC), summing to 15 s.", "Its runs, timed or not, include those on the perfect crystal, and any on an element, but not those behind its hull of competing phases."]}}